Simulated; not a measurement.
{"formula": "KAuS5", "space_group": "Ibam", "property": "point defect", "of": {"defect": "Cl on S's site", "site": ["S", "8j", 0.0669, 0.161, 0]}, "method": {"name": "DD-RSH-CAM supercell at one k-point, with the atoms held where r²SCAN left them after a search in PBEsol, and corrected for its size", "program": "VASP 6.6.1, with our DFT code for the band gap and the permittivities, and pydefect 0.10.1 for the correction", "known_error": "Seventeen donors' levels were 0.19 eV from measured ones on average, but the six deeper than 0.1 eV were 0.4 off and the worst 1.7."}, "notes": ["Each charge's spin was chosen at a k-point that splits degenerate levels, and in PBEsol unless another came close there, so a higher one may be the true one. Only the nearest neighbours are listed, so longer bonds may be left out.", "The remaining notes are on the crystal's structure and ground state.", "The gap in r²SCAN is typically 20 to 30% too narrow, by our tests."], "caution": "Some of these results are doubtful; see the notes after them.", "values": {"host_band_gap_eV": 3.28, "stable_charges": [1, 0, -1], "transition_levels": [{"charges": "+1/0", "above_valence_band_eV": 0.99, "below_conduction_band_eV": 2.28}, {"charges": "0/-1", "above_valence_band_eV": 2.29, "below_conduction_band_eV": 0.98}]}, "structure": {"cell": {"a": 8.463, "b": 10.869, "c": 15.601}, "sites": [["K", "4a", 0, 0, 0.25], ["K", "4d", 0.5, 0, 0], ["Au", "8g", 0, 0.3633, 0.25], ["S", "8j", 0.0669, 0.161, 0], ["S", "16k", 0.2006, 0.3608, 0.1493], ["S", "16k", 0.2086, 0.1795, 0.1072]], "relaxed_in": "r²SCAN", "starting_structure": "a measured one from the Crystallography Open Database"}, "ground_state": {"method": "r²SCAN", "program": "our DFT code", "energy_above_hull_meV_per_atom": 0, "magnetic_order": "none"}, "notes_on_the_results": {"notes": ["Charges from +1 to −1 were calculated, in a supercell of 56 atoms whose images lie 10.4 Å apart. There, at one mean-value k-point, away from Γ, VASP relaxed 16 defect structures with PBEsol, and then, with r²SCAN, the best at each charge that the defect held. A relaxation stops, often at its first step in the second functional, once it is predicted to gain under 4 meV more in the first or 8 meV in the second, and that gain is counted. One that runs out of steps may have up to 50 meV left. The size correction (after Kumagai and Oba) uses a static permittivity of 5.6 to 8.1 by axis. Of three sites it is on the one that is lowest at a charge of +1, by 0.03 and 0.66 eV in PBEsol. Its other charges were started only there, and on another site its levels may differ.", "VASP then ran DD-RSH-CAM on three of the defect's structures and on the perfect cell, with the atoms held. Those are the states that were stable in r²SCAN or might become so, and the hybrid hasn't tested any other charge. The valence-band top is the perfect cell's highest level, moved by r²SCAN's step from its k-point to the true top, and the gap of 3.3 eV is DD-RSH-CAM's by our DFT code. These values leave out spin–orbit coupling, which narrows the ground state's gap by 0.06 eV. DD-RSH-CAM's share of exact exchange falls from 100% at short range to 20% at long range, which is the inverse of the crystal's electronic permittivity, and is half way between at 0.4 Å. Where a band edge is made of d levels whose shell isn't full, DD-RSH-CAM's gap can be far too wide: by 1 to 3 eV in the monoxides from MnO to NiO (Liu et al., 2020, J. Phys.: Condens. Matter 32, 015502). In our tests it is 0.7 eV too wide in TiO₂, whose shell is empty, and in LiCoO₂, whose cobalt has no moment, it is 6.5 eV where HSE06 gives 4.2.", "As the Fermi level rises through the gap, the defect's charge goes from +1 to 0, then −1. (+1/0) lies 0.99 eV above the valence-band top and 2.28 eV below the conduction-band bottom. (0/−1) lies 2.29 eV above the valence-band top and 0.98 eV below the conduction-band bottom.", "Counting from the valence-band top, the study from r²SCAN's energies, in HSE06's gap of 2.6 eV, has (+1/0) at 0.90 eV; (0/−1) at 1.69 eV. That puts (+1/0) 1.72 eV and (0/−1) 0.92 eV below HSE06's conduction-band bottom.", "At a charge of +1, it has 1 S at 2.36 Å, where S had 2 S at 2.07 Å (of which 1 S is now 3.06 Å away), and lies 0.4 Å off the site, and one S atom has moved 0.9 Å away from the defect's site. At a charge of 0, with one unpaired electron and 48% of the atoms' spin on one S, it has 1 S at 2.22 Å, where S had 2 S at 2.07 Å (of which 1 S is now 3.35 Å away), and lies 0.7 Å off the site, and 2 S atoms have moved 0.6 to 0.7 Å away from the defect's site. At a charge of −1, with two unpaired electrons and 48% of the atoms' spin on two S, it has 4 K at 3.11 to 3.64 Å and 3 S at 3.23 to 3.40 Å, where S had 2 S at 2.07 Å, and lies 0.4 Å off the site, and 2 S atoms have moved 0.9 to 1.1 Å away from the defect's site.", "At a charge of 0, DD-RSH-CAM leaves a force of 0.9 eV/Å, net of any in the perfect cell, on an atom, so that state might gain up to some tenths of an eV by relaxing."]}, "run_times": {"this_property": ["Our DFT code, r²SCAN DFPT permittivity and Born charges with their ground state (28 atoms, 24 k-points, further k-points of its own for the field's response): 73 s on 16 vCPUs (Intel Xeon).", "Our DFT code, RPA@r²SCAN dielectric matrix at one q-point with its ground state (28 atoms, 1 k-point, 2,993 empty bands, 100 eV screening cutoff): 3.8 min on 16 vCPUs (Intel Xeon).", "Our DFT code, DD-RSH-CAM single point (28 atoms, 16 k-points): 1.9 min on 32 vCPUs (Intel Xeon).", "Our DFT code, r²SCAN single point (28 atoms, 16 k-points): 8 s on 4 vCPUs (AMD EPYC).", "Our DFT code, HSE06 single point (28 atoms, 16 k-points): 84 s on 32 vCPUs (Intel Xeon).", "Our DFT code, r²SCAN single point with band energies (28 atoms, 36 k-points, bands at 4 k-points): 13 s on 16 vCPUs (Intel Xeon).", "Our DFT code, r²SCAN DFPT Γ-point phonons, permittivity and Born charges with their ground state (28 atoms, 24 k-points, further k-points of its own for the field's response): 2.3 min on 16 vCPUs (AMD EPYC).", "pydefect, finite-size charge corrections, 17 runs: 2 to 3 s each on 4 vCPUs, summing to 40 s.", "Its runs, timed or not, include those on the perfect crystal, and the semilocal search for the defect's structures."]}}